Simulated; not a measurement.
{"property": "capture of carriers at a defect's level", "host": "monoclinic HfO₂", "formula": "HfO2", "space_group": "P2_1/c", "defect": "an interstitial Rh", "symbol": "Rh_i", "level": "(+4/+3)", "series": ["Capture at the levels of Rh_i in monoclinic HfO₂", "Capture at the (+4/+3) level of Rh_i in monoclinic HfO₂, alone and with a neighbouring defect", "Capture at the (+4/+3) level of interstitials in monoclinic HfO₂", "Capture at the (+4/+3) level of interstitial Rh, in several hosts"], "method": "Every value is calculated by DFT, and not measured, in our plane-wave PAW DFT code. Each is under its method's name: the screened hybrid HSE06; DD-r²SCAN, which is r²SCAN with a share of 1/ε∞ = 0.22 of unscreened exact exchange; the middle-range hybrid HISS; or plain r²SCAN, whose gap is too narrow. The cell has 144 sites, on r²SCAN's lattice, with one mean-value k-point and smooth cutoffs centred on 510 eV (HSE06 and HISS) and 540 eV (DD-r²SCAN and r²SCAN). Each charge's start came from a search of many sites, shapes and spins in r²SCAN and HSE06. HSE06 relaxed those starts. To find two states that a downhill path joins, one charge's structure is then given the other charge and relaxed. Each method relaxed both states at those spins, and followed each along the line through the minima, with closed shells kept unpolarised. Lower electronic states were searched for at both minima's structures, and not at the other points. The points take a looser SCF tolerance than the default, which moved a test's energy by under 0.2 meV. Where the carrier leaves its orbital on the defect, the difference of the two curves is extended as a straight line. Levels have Kumagai and Oba's correction (Phys. Rev. B 89, 195205), and count from that method's own band edges. The ions beyond the cell are added, as a second vibration that a point charge displaces, to the relaxation energies, Huang–Rhys factors, light, barriers and cross-sections. Cross-sections follow Alkauskas, Yan and Van de Walle (Phys. Rev. B 90, 075202), on each method's anharmonic curves. All take HSE06's electron–phonon coupling with the bands within 26 meV of the edge, uncorrected for the cell's charge, and a point charge's Sommerfeld factor at HSE06's harmonic mean mass. That analysis is by our own code. There is no spin–orbit coupling, dispersion term, vibrational entropy or narrowing of the gap by vibrations.", "lab_check": {"result": "This kind missed most of the marks that were set before it was compared with measurements. Only its levels passed. The figures are HSE06's, mostly for Si, Ge and GaN, and no gate oxide or silicon nitride was checked.", "levels": "Passed in HSE06 and DD-r²SCAN, and missed in the other two. 55 of 57 were found, and missed by 0.13 eV on average (10% of the gap), and by up to 0.67. DD-r²SCAN's missed by 0.13, HISS's by 0.18 and r²SCAN's by 0.28. Differences within a host missed by 0.14 eV, which is 90% of their mean size, though those over 0.2 eV had the right sign in 93% of pairs. The only three in oxides (Ga₂O₃ and ZnO) were all about 0.4 eV too shallow (34 to 71% of their depth). HSE06's gaps of GaN and AlN are 8% too narrow, and the other hybrids' 5 to 16% too wide. Oxides' gaps may be further off.", "relaxation_energies": "Missed. 20 were too large by 0.17 eV on average (53% of the measured mean), as an offset and not a factor, and the other hybrids' were larger still. In GaN about 0.07 eV of that comes from how the measured ones are defined. Changes within a host were good to 28%, and those over 0.1 eV had the right sign in 96% of pairs. Ten phonon energies were 37% too low, largely as they leave out the ions beyond the cell.", "light": "Missed. All 16 energies were too low, by 0.45 eV on average (17%; DD-r²SCAN's missed by 12% and HISS's by 11%) and by up to 1.3 in ZnO, though changes over 0.2 eV within a host all had the right sign. Ten widths in GaN were within 11% on average, but their order was unreliable.", "cross_sections": "Missed badly. 30 of 44 got a value. The 16 that release under three times their relaxation energy were off by a median factor of 10, and by up to 10⁵. The other 14 were off by a median factor of about 6,000, and by up to 10¹⁰ or more, nearly all too low, as were all 7 at attractive centres.", "barriers": "Missed. The cross-sections' own had a value for only 11, which missed by 0.02 eV on average, or as much as their size. Of the 16 classical barriers on the curves, 8 were under 0.1 eV, and the rest were 0.12 to 2.3 eV. So a high barrier or a small cross-section here doesn't show that the real capture is slow."}, "known_error": "A random sample, of 69 levels of 25 defects, was repeated in HSE06 in a cell about twice as large, at one k-point. In gaps over 2 eV the levels moved by 0.3% of the gap on average, the relaxation energies by 1.5% of their mean and the barriers by 5% of theirs. In narrower gaps those were 1.3%, 7% and 27%, the last mostly in a few cases. Cross-sections typically moved under twofold, but at worst by over 10⁵ (in Ge). By the later, fuller set of those repeats, about one in nine distances between the minima, and one in seven Huang–Rhys factors, moved by 10% or more. Searching 26 crossings in all coordinates changed their barriers by about 20% of their mean, and lowered 5 by over 0.1 eV. In a small cell, VASP's HSE06 repeated 172 sums of the two relaxation energies to 0.3% of their mean in the wider gaps, and to 0.5% in the narrower. In one more it ended in another electronic state, and was 55% higher. A barrier that rests on an extended curve is rough. Searching 47 defects again, with three times the random moves, found a state that was over 0.1 eV lower at 5 of their 154 stable charges (3%), all in oxides.", "definitions": "Q is the mass-weighted distance along the straight line from the higher charge's minimum (x = 0) to the lower's (x = 1). A charge's relaxation energy is its energy at the other's structure above its own minimum. Its phonon energy is from the cell's curvature along Q about that minimum, and its Huang–Rhys factor counts the phonons in its relaxation. A barrier on the curves is the least classical energy at which the two states meet, with the carrier at its band's edge. Tunnelling or a crossing off the line can make a real activation energy far lower, and a repulsive centre's field adds to it. Marcus's is (released − λ)²/4λ, for the mean relaxation energy λ, where the two are within twofold. A capture is inverted if it releases more than the final charge's relaxation energy. Light's energies are vertical ones, between the level and that band's edge. They're given where they lie in the gap and both charges keep the carrier on the defect, and don't show that it glows. A width is at half height, for a Gaussian. It takes one vibration along the line for all those in the cell, and so is narrower than they would give wherever soft and stiff ones both take part. A cross-section is for direct capture by many phonons alone, into one final structure, and is the coefficient over √(3kT/m), with the density-of-states mass. It leaves out capture through excited or hydrogen-like states, other vibrations, Auger capture and light, so a real one can be far larger. The carrier is taken to be in its band, though many oxides trap holes by themselves. A host's atom between the sites, with an empty site beside it, has sometimes just swung aside by about 1 Å, with its bonds whole. A small v is a vacancy.", "notes_with_values_in_HSE06_unless_they_name_another_method": ["In this host HSE06 traps a hole with no defect, about 0.11 eV from its band's edge. So a defect binds one only by as much as its level is deeper than that.", "Some of these results are doubtful; see the notes after them."], "band_gap_eV": {"HSE06": 5.72, "DD-r²SCAN": 6.58, "HISS": 6.58, "r²SCAN": 4.59}, "level_above_valence_band_eV": {"HSE06": 0.2, "DD-r²SCAN": 0.58, "HISS": 0.48, "r²SCAN": -0.2}, "distance_between_the_minima_u½Å": {"HSE06": 1.79, "DD-r²SCAN": 1.81, "HISS": 1.82, "r²SCAN": 1.65}, "longest_move_of_an_atom_Å": {"HSE06": 0.07, "DD-r²SCAN": 0.07, "HISS": 0.07, "r²SCAN": 0.06}, "part_of_each_relaxation_energy_from_ions_beyond_the_cell_eV": 0.28, "states": [{"charge": 4, "net_spin_μB": 1, "structure_in_HSE06": "One Rh lies between the sites, with 6 O at 1.92 to 2.09 Å and 2 Hf at 2.63 Å. Of the host's other atoms, these have drawn apart: Hf–O from 2.16 to 2.84 Å and Hf–O from 2.16 to 2.84 Å.", "relaxation_is_a_rough_one_from_an_extended_curve_in": "r²SCAN", "relaxation_energy_eV": {"HSE06": 0.77, "DD-r²SCAN": 0.81, "HISS": 0.87, "r²SCAN": 0.6}, "phonon_energy_meV": {"HSE06": 37, "DD-r²SCAN": 38, "HISS": 40, "r²SCAN": 33}, "Huang_Rhys_factor": {"HSE06": 17.0, "DD-r²SCAN": 17.0, "HISS": 18.0, "r²SCAN": 13.0}}, {"charge": 3, "net_spin_μB": 0, "structure_in_HSE06": "One Rh lies between the sites, with 6 O at 1.99 to 2.13 Å and 2 Hf at 2.59 Å.", "relaxation_energy_eV": {"HSE06": 0.82, "DD-r²SCAN": 0.85, "HISS": 0.9, "r²SCAN": 0.69}, "phonon_energy_meV": {"HSE06": 37, "DD-r²SCAN": 37, "HISS": 39, "r²SCAN": 35}, "Huang_Rhys_factor": {"HSE06": 18.0, "DD-r²SCAN": 19.0, "HISS": 19.0, "r²SCAN": 15.0}}], "electron_capture": {"reaction": "Rh_i(+4) + e⁻ → Rh_i(+3)", "centre": "attractive", "energy_released_eV": {"HSE06": 5.52, "DD-r²SCAN": 6.0, "HISS": 6.1, "r²SCAN": 4.79}, "barrier_on_the_curves_eV": {"HSE06": "over 2.5", "DD-r²SCAN": "over 2.5", "HISS": "over 2.5", "r²SCAN": "over 2.5"}, "Marcus's_barrier_eV": {"HSE06": "over 2.5", "DD-r²SCAN": "over 2.5", "HISS": "over 2.5", "r²SCAN": "over 2.5"}, "emitted_light_eV": {"HSE06": 4.7, "DD-r²SCAN": 5.15, "HISS": 5.2, "r²SCAN": 4.1}, "its_width_at_0_K_eV": {"HSE06": 0.5, "DD-r²SCAN": 0.5, "HISS": 0.52, "r²SCAN": 0.47}, "doubts_on_the_cross_section": "In HSE06 the capture releases over three times its relaxation energy, where one vibration gives far too little, and other routes usually take over. The coupling along the line is very weak, as it is where symmetry forbids it, so other vibrations, or a band just past the edge, may carry the capture. An attractive centre often captures much faster through its hydrogen-like states.", "direct_multiphonon_cross_section_at_300_K_cm²": {"HSE06": "under 1e-24", "DD-r²SCAN": "under 1e-24", "HISS": "under 1e-24", "r²SCAN": "under 1e-24"}, "in_HSE06": {"coupling_eV_per_u½Å": 0.0, "coupling_taken_at": "Rh_i(+3)", "Sommerfeld_factor_at_300_K": 42.0}}, "hole_capture": {"reaction": "Rh_i(+3) + h⁺ → Rh_i(+4)", "centre": "repulsive", "energy_released_eV": {"HSE06": 0.2, "DD-r²SCAN": 0.58, "HISS": 0.48, "r²SCAN": -0.2}, "barrier_on_the_curves_eV": {"DD-r²SCAN": 0.02, "HISS": 0.05}, "Marcus's_barrier_eV": {"HSE06": 0.11, "DD-r²SCAN": 0.02, "HISS": 0.05, "r²SCAN": 0.28}, "absorbed_light_that_frees_the_carrier_eV": {"HSE06": 1.02, "DD-r²SCAN": 1.43, "HISS": 1.38, "r²SCAN": 0.49}, "doubts_on_the_cross_section": "A point charge overstates the repulsion of so heavy or weakly screened a carrier.", "direct_multiphonon_cross_section_at_300_K_cm²": {"HSE06": 1.6e-23, "DD-r²SCAN": 6e-22, "HISS": 2e-22, "r²SCAN": "under 1e-24"}, "its_range_among_the_hybrids_in_decades": 1.6, "in_HSE06": {"coupling_eV_per_u½Å": 0.038, "coupling_taken_at": "Rh_i(+4)", "Sommerfeld_factor_at_300_K": 6.2e-08, "coefficient_at_300_K_cm³_per_s": 1.1e-16, "cross_section_cm²": {"150 K": "under 1e-24", "450 K": 3.6e-22}, "its_activation_energy_near_300_K_eV": 0.21}}, "agreement_between_methods": {"the_level_lies": {"in the gap's lower half": "HSE06, DD-r²SCAN and HISS", "outside the gap": "r²SCAN"}, "the_lower_barrier_on_the_curves_is": {"the hole's": "HSE06, DD-r²SCAN, HISS and r²SCAN"}, "the_electron's_capture_is": {"inverted": "HSE06, DD-r²SCAN, HISS and r²SCAN"}, "the_hole's_capture_is": {"not inverted": "HSE06, DD-r²SCAN, HISS and r²SCAN"}, "range_of_λ_among_the_hybrids_as_percent_of_its_mean": 11}, "atoms_in_HSE06": {"orbital_that_takes_the_carrier": "By Löwdin's projections at x = 0.5 and one k-point, which can make like atoms differ, it has 55% on Rh1 (mostly d), 9% on O2 (mostly p), 9% on O1 (mostly p), 5% on O3 (mostly p) and 5% on O4 (mostly p), and 2% on the half of the atoms that is furthest from the defect.", "bonds_and_near_distances_that_change_most_Å_from_+4_to_+3": ["Hf6–O6 2.843 → 2.771", "Hf5–O5 2.844 → 2.772", "O2–Rh1 1.922 → 1.991", "O1–Rh1 1.922 → 1.991", "Hf3–O1 2.246 → 2.192", "Hf4–O2 2.246 → 2.192"], "columns": "atom | place at x = 0, in Å from the defect's middle | move to x = 1, in Å | moments at x = 0 and 1, in μB | Bader charges likewise", "nearest_atoms": ["Rh1 | 0.00 0.00 0.00 | 0.00 0.00 0.00 | 0.61 0.00 | 1.51 1.23", "O1 | 0.04 -0.82 1.74 | -0.01 -0.03 0.06 | 0.10 0.00 | -1.19 -1.26", "O2 | -0.04 0.82 -1.74 | 0.01 0.03 -0.06 | 0.10 0.00 | -1.19 -1.26", "O3 | -0.54 1.68 0.85 | -0.02 0.04 0.02 | 0.05 0.00 | -1.21 -1.25", "O4 | 0.54 -1.68 -0.85 | 0.02 -0.04 -0.02 | 0.05 0.00 | -1.21 -1.25", "O5 | -1.85 -0.97 -0.01 | -0.03 -0.03 0.01 | 0.00 0.00 | -1.26 -1.29", "O6 | 1.85 0.97 0.01 | 0.03 0.03 -0.01 | 0.00 0.00 | -1.26 -1.29", "Hf1 | -1.94 0.27 1.74 | 0.05 -0.01 0.00 | 0.00 0.00 | 2.71 2.71", "Hf2 | 1.94 -0.27 -1.74 | -0.05 0.01 0.00 | 0.00 0.00 | 2.71 2.71", "Hf3 | 0.82 -0.17 3.74 | -0.01 -0.01 -0.01 | 0.01 0.00 | 2.79 2.79", "Hf4 | -0.82 0.16 -3.74 | 0.01 0.01 0.01 | 0.01 0.00 | 2.79 2.79", "Hf5 | -3.99 -2.45 1.14 | 0.02 0.01 -0.01 | 0.00 0.00 | 2.76 2.76", "Hf6 | 4.00 2.45 -1.14 | -0.02 -0.01 0.01 | 0.00 0.00 | 2.76 2.76"]}, "curves_in_HSE06": {"columns": "x | Q in u½Å | the cell's energy in eV above its own minimum, of Rh_i(+4) | of Rh_i(+3). Brackets mark a point that the curve leaves out, as one charge's electrons are changing their state there or before it, and a dash one that wasn't obtained.", "points": ["-2.13 | -3.82 | 2.610 | 5.562", "-1.59 | -2.84 | 1.409 | 3.732", "-1.05 | -1.89 | 0.609 | 2.322", "-0.52 | -0.94 | 0.146 | 1.258", "0.00 | 0.00 | 0.000 | 0.535", "0.25 | 0.45 | 0.032 | 0.299", "0.50 | 0.90 | 0.127 | 0.132", "0.75 | 1.34 | 0.281 | 0.033", "1.00 | 1.79 | 0.490 | 0.000", "1.52 | 2.72 | (0.877) | 0.137", "2.08 | 3.73 | – | 0.594", "2.67 | 4.79 | – | 1.393", "3.30 | 5.92 | – | 2.590"]}, "host_crystal": {"primitive_cell_Å": ["5.1136 0.0000 -0.0068", "0.0000 5.1816 0.0000", "-0.8647 0.0000 5.2237"], "supercell_matrix": [[-1, 2, -1], [1, 2, 1], [2, -1, -1]], "nearest_image_Å": 12.4, "means_over_directions_in_r²SCAN": {"optical_permittivity": 4.55, "static_permittivity": 17.6, "mean_longitudinal_optical_phonon_meV": 83}, "masses_of_one_band_and_valley_in_HSE06": {"electron": {"density_of_states": 1.6, "harmonic_mean": 1.3}, "hole": {"density_of_states": 3.1, "harmonic_mean": 2.7}}}, "notes_on_the_results": {"notes_with_values_in_HSE06_unless_they_name_another_method": ["In HSE06, DD-r²SCAN, HISS and r²SCAN the charge correction of Rh_i(+4) is large or fits poorly, so the level is less sure.", "In HISS the charge correction of Rh_i(+3) is large or fits poorly, so the level is less sure.", "In r²SCAN the level lies outside the gap, so one of the two charges would give up its carrier to a band.", "With no defect, this host traps two holes in HSE06 as an O–O bond, and this level is little deeper than that, if at all. "]}, "run_times": ["HSE06 relaxation and search for lower electronic states in our DFT code, 3 runs (145 atoms): 33 to 44 s each on one H100.", "HSE06 in our DFT code: both charges' relaxations, the points of both curves, and the searches for lower electronic states (145 atoms): 253 s on one H100.", "HSE06 relaxation of the perfect supercell, and band edges in the primitive cell, in our DFT code (144 atoms): 19 s on one H200.", "HSE06 electron–phonon couplings with the band edges in our DFT code (145 atoms): 175 s on one H100.", "DD-r²SCAN in our DFT code: both charges' relaxations, the points of both curves, and the searches for lower electronic states (145 atoms): 331 s on one H100.", "DD-r²SCAN relaxation of the perfect supercell, and band edges in the primitive cell, in our DFT code (144 atoms): 17 s on one H200.", "HISS in our DFT code: both charges' relaxations, the points of both curves, and the searches for lower electronic states (145 atoms): 335 s on one H100.", "HISS relaxation of the perfect supercell, and band edges in the primitive cell, in our DFT code (144 atoms): 49 s on one H200.", "r²SCAN in our DFT code: both charges' relaxations, the points of both curves, and the searches for lower electronic states (145 atoms): 1,533 s on 32 vCPUs (AMD EPYC 9755).", "r²SCAN relaxation of the perfect supercell, and band edges in the primitive cell, in our DFT code (144 atoms): 20 s on 32 vCPUs (AMD EPYC)."]}